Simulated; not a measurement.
{"formula": "YMgGaS4", "space_group": "Imma", "property": "relaxed structure and formation energy", "method": {"name": "r²SCAN", "program": "dft", "known_error": "On compounds other than oxides and halides in our tests, it missed measured formation enthalpies by 0.06 eV per atom and volumes by 1.6% on average. Its competing phases and elements may have used any of our builds. Put on one zero, their energies agreed within 0.13 meV per atom in nine of ten, but about one magnetic run in fifty ended in another state."}, "notes": ["A learned potential took the relaxation's first steps, and DFT finished it. No distortion of lower symmetry was looked for, except any that an order of spins or orbitals brings, so the crystal may be unstable against one.", "The hull is built from a list of measured and predicted phases of these elements, in the same method. Most of those were relaxed by a learned potential and then loosely by DFT, which in a few left the potential's cell as it was.", "In our tests the cohesive energies of 22 transition metals missed by 0.4 eV per atom on average, and a compound carries its elements' errors in proportion.", "A label such as S1 counts that element's sites, in the structure's order.", "Our list of phases has no other structure of this formula, so none was compared."], "structure": {"cell": {"a": 7.557, "b": 7.541, "c": 10.639}, "sites": [["Y", "4c", 0.25, 0.25, 0.25], ["Mg", "4a", 0, 0, 0], ["Ga", "4e", 0, 0.25, 0.6199], ["S", "8h", 0, 0.0055, 0.7533], ["S", "8i", 0.2413, 0.25, 0.9958]], "relaxed_in": "r²SCAN", "before_relaxation": {"source": "a calculated one from the Alexandria database", "space_group": "Imma", "cell": {"a": 7.594, "b": 7.594, "c": 10.716}, "sites": [["Y", "4c", 0.25, 0.25, 0.25], ["Mg", "4a", 0, 0, 0], ["Ga", "4e", 0, 0.25, 0.6195], ["S", "8h", 0, 0.0048, 0.7536], ["S", "8i", 0.2399, 0.25, 0.9965]]}}, "values": {"formation_energy_eV_per_atom": -1.571, "energy_above_hull_meV_per_atom": 70, "cohesive_energy_eV_per_atom": 4.5, "band_gap_eV": 0.84, "gap_is_direct": true, "least_direct_gap_eV": 0.84, "density_g_per_cm3": 3.41, "volume_Å3_per_atom": 21.65, "magnetic_order": "none", "dimensions_of_bonding": 3, "is_polar": false, "nearest_neighbours_Å": {"Ga–S": 2.31, "Mg–S": 2.62, "Y–S": 2.7}, "neighbours": {"Y": "6 S at 2.70 Å [YS₆ octahedron]", "Mg": "6 S at 2.62 Å [MgS₆ octahedron]", "Ga": "4 S (2 at 2.31 and 2 at 2.33 Å) [GaS₄ tetrahedron, angles 105 to 116°]", "S1": "1 Ga at 2.33 Å, 1 Mg at 2.62 Å and 2 Y at 2.70 Å", "S2": "1 Ga at 2.31 Å, 2 Mg at 2.62 Å and 1 Y at 2.70 Å"}, "shortest_distances_of_other_pairs_Å": {"Y–Mg": 3.77, "Mg–Mg": 3.77, "Y–Y": 3.78}, "lowest_mixture_of_other_formulas": [{"formula": "MgGa2S4", "space_group": "C2/c", "share_of_atoms": 0.5, "formation_energy_eV_per_atom": -1.083, "structure_is_from": "the Materials Project"}, {"formula": "Y2S3", "space_group": "Ia-3", "share_of_atoms": 0.357, "formation_energy_eV_per_atom": -2.408, "structure_is_by_analogy": true}, {"formula": "MgS", "space_group": "Fm-3m", "share_of_atoms": 0.143, "formation_energy_eV_per_atom": -1.677, "structure_is_from": "the Materials Project"}], "energy_above_that_mixture_meV_per_atom": 70}, "notes_on_the_results": {"notes": ["Through its 6 S, Y shares edges with 2 Y and 4 Mg, and corners with 6 Ga. Through its 6 S, Mg shares edges with 4 Y and 2 Mg, and corners with 6 Ga. Through its 4 S, Ga shares corners with 6 Y and 6 Mg.", "The formation energy is relative to hcp Y (ferromagnetic in r²SCAN, unlike the real metal; the moments lower that metal by about 40 meV per Y atom), hcp Mg, α-Ga and orthorhombic S₈.", "The Y₂S₃ in the mixture lies 9 meV per atom below a measured form, which is in space group P2_1/m (COD 4030479).", "No moments survive from a start with parallel spins.", "The band gap is direct, at Γ.", "At its size, the gap in r²SCAN is typically 20 to 40% too narrow, by our tests, and can be under half the real one."]}, "run_times": {"relaxation_and_ground_state": ["The learned potential PET-MAD, first guess at the structure, which DFT may not use (14 atoms): 16 s on 4 vCPUs (AMD EPYC).", "r²SCAN single point, 3 runs (14 atoms): from 9 s (3×3×3 k-mesh, spin-polarised) to 18 s (128 k-points) on 4 vCPUs (AMD EPYC), summing to 43 s.", "r²SCAN relaxation (14 atoms, 4×4×4 k-mesh, 4 steps): 11 s on 16 vCPUs (AMD EPYC).", "r²SCAN single point with band energies (14 atoms, 4×4×4 k-mesh, bands at 92 k-points): 11 s on 16 vCPUs (AMD EPYC).", "r²SCAN single point with band energies (14 atoms, 4×4×4 k-mesh, bands at 4 k-points): 11 s on 4 vCPUs (AMD EPYC).", "Together these used 11 vCPU-minutes."]}}